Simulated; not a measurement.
{"film": "amorphous In–Ga oxide (In:Ga = 2:1)", "defect": "a doubly ionised oxygen vacancy", "series": "Oxygen vacancies in whole cells of amorphous In–Ga–Zn oxides, from film to film", "method": "Plane-wave PAW DFT in our DFT code, at the one k-point (¼, ¼, ¼) and at the film's own fixed lattice. r²SCAN found the structures, with the middle of a smooth cutoff at 330 eV in the searches and then at 540 eV. HSE06, DD-PBE0 and HISS are single points at those structures, at 510 eV. DD-PBE0 has 1/ε∞ = 0.259 of exact exchange, by the film's calculated ε∞, and HISS is a double range-separated hybrid. An even number of electrons was relaxed without spin, and then tested for a lower magnetic state in r²SCAN, but not in the hybrids. \"HSE06, relaxed\" has each structure converged again in HSE06. The search alone was at the k-point (½, ½, ½). A site is named by the metals about its O in the perfect film. A vacancy's site is the O's place that is left over when all O are matched to those by the least movement. The vacancy was relaxed at every O, and again with each near O halfway into it. Further starts came from a learned potential, which relaxed nine hard shakes at every O, and annealed the 16 lowest sites for 16 ps at up to 900 K. The neutral vacancy was relaxed at every O and about the lowest ionised forms, with metals drawn together, but had no anneal of its own, which may raise the level. A neutral form counts only if it keeps its electrons, though one that gives them to the conduction band may lie lower. A minimum or a hop wasn't kept if its atoms that move over 0.5 Å (16 or more, for a neutral form) form a chain across the cell, and so join their own images. A glass can relax for good when it's disturbed. So at low or limiting minima the defect was undone and the film relaxed, and any gain of over 0.05 eV was added back there, and at each minimum that is nearer to that film than to the first. That test can miss a gain, so a low site may still owe some of its depth to one. It can also find a gain that a form hadn't taken, which puts that form too high. A vacancy's O was put back in its own place and in other holes, 24 of them for the lowest sites. A minimum's chain across the cell was counted from the first film. But once the search had ended, up to two refused minima of charge +2 were tested further, if they lay over 0.05 eV under the lowest and had no chain as counted from a film that had relaxed for good. Each was kept if it stayed that low after more tests for a gain, and also after allowing for its change against plain vacancies in a cell four times as large. A gain that those tests found was also added back at any kept minimum that is nearer to its film than to every earlier one. The table's energies are r²SCAN single points at 540 eV on the search's structures. An O's lowest minimum may also be one that the search for hops came upon, and the low sites were searched hardest. The cell's lowest were relaxed again at 540 eV. A linear fit of ours, of the hybrids' energies to interatomic distances, then picked any further minima of charge +2 that a hybrid might put under the lowest, and up to three of those were converged too. One was passed over if it lay in another relaxed film, or if its own or a neighbour's undoing showed a gain in r²SCAN, or by that fit one of over half its depth in a hybrid. No value is the fit's. A formation energy has the Fermi level at the same method's conduction edge, with the atoms at rest, counts O from ½O₂ and H from ½H₂, and has Kumagai and Oba's correction for a charge's images, as the mean over the cell's converged structures at that charge. The level is the Fermi level at which the lowest forms that were found at the two charges tie, wherever they lie in the cell. It's counted from that edge, so one in the gap is negative. Lengths, charges and harmonic wavenumbers are r²SCAN's. In, Ga and Zn count as bonded to O within 2.65, 2.35 and 2.5 Å, and to H within 2.45, 2.2 and 2.25. A bond to O is broken or made if it passes that by 0.15 Å on both sides.", "film's_making": "The film is modelled by 8 cubic, periodic and stoichiometric cells of 180 atoms, with no surface and no hydrogen of their own. A learned potential cooled each from a melt, at 10 K/ps from 1,900 to 700 K, at no pressure. r²SCAN relaxed the cells to zero pressure, though a cube keeps a shear stress of about 1 GPa, and aged them: it put a vacancy (neutral, and +2) or a proton at each O, or a hydride beside each metal atom, relaxed, undid that and relaxed again, and kept any form that was over 0.04 eV lower with no O–O or metal–metal bond. A wider search can still find lower ones. A sputtered or ALD film isn't made so, and its structure may differ.", "known_errors": "In six cells of different compositions, r²SCAN's search for the ionised vacancy went on with more starts at every O, about 65% more hops and a longer anneal at 1,000 K, which lowered the lowest site in two, by 0.05 and 0.15 eV (2 and 10% of the long-range barrier). None of those cells was of lowered density. A minimum that is nearer to several relaxed films than to the first takes the greatest of their gains, which may be too much. At the search's own sites every method takes r²SCAN's gain, which the lowest has in about a third of the cells. Some of a site's depth in a hybrid may be a gain of the film's that r²SCAN lacks. The remaining tests were of defects at single sites in such films. Forms in five compositions were relaxed again in cells eight times as large, in r²SCAN at the lower cutoff and with no new search. Some bare vacancies then gave their electrons to the band, and fell by 0.4 to 1.5 eV (30% of r²SCAN's gap or more), so the small cell can hold forms that a film wouldn't. They were all three neutral ones whose filled level lay within 0.3 eV of the conduction edge, three of 13 from there to 0.7, and seven of nine at +1 within 0.6, but none of 13 deeper forms. With electrons kept at the defect, 39 levels moved by 0.05 eV (root mean square; 4% of that gap), and 81 formation energies by 0.06, but 20 others, in which more than five atoms move over 0.5 Å, by 0.18 (15%). At the same structures, 16 r²SCAN levels differed in VASP by 0.04 eV, and 40 formation energies by 0.07 (root mean squares; 3 and 5% of the gap). From each method's conduction edge, 29 levels lay on average 0.57 eV higher in r²SCAN than in the RPA with G₀W₀'s edge, and 0.40 higher in HSE06 (19 and 14% of G₀W₀'s gap). DD-PBE0's and HISS's differed from the RPA's by 2 and 5% of it (root mean squares), though their gaps are 17% wider.", "lab_check": "We found no measured thermodynamic level or formation energy of this defect in an amorphous film, so those and their trends with composition are unchecked. In crystalline ZnO, each method makes the vacancy deep, with no stable +1 charge, as is observed. Its filled level's depth there was 32% (1.0 eV) less than its absorption peak's energy in HSE06, which misses our bar of 0.8 eV, and 9 to 11% less in DD-PBE0 and HISS. With no bar set, 53 neutral vacancies' filled levels in amorphous InGaZnO₄ were compared with the mean optical depths of states in two sorts of transistor, which were put down to vacancies only by comparison with DFT. On average HSE06's were 17 and 31% too shallow, DD-PBE0's 36 and 13% too deep, and HISS's within 15%. HSE06's gap of amorphous InGaZnO₄ is 21% under measured ones, and DD-PBE0's and HISS's are 8 to 9% over.", "cell": {"name": "cell 3", "atoms": "In48 Ga24 O108", "side_Å": 13.19, "film's_density_g/cm³": 6.44, "defects_per_cm³": "4e+20"}, "table_in_r²SCAN": {"columns": "the O that was taken out and its metals; after a plain relaxation, the O whose place is vacant, the furthest move of an atom in Å and the energy; and the energy of the lowest minimum that was found with the first O's place vacant. Energies are in eV, over the table's lowest.", "rows": ["72 In3Ga2 72 1.1 1.79 1.79", "73 In2Ga 73 0.4 1.58 0.72", "74 In3Ga 130 2.8 0.70 none", "75 In3Ga 75 0.6 2.12 2.12", "76 In3Ga 76 1.0 2.19 2.11", "77 In3Ga 111 2.9 1.40 none", "78 In3Ga 78 1.3 1.86 1.86", "79 In5 151 2.6 1.18 none", "80 In3Ga 80 1.0 2.54 2.54", "81 In2Ga2 81 1.2 3.10 3.10", "82 InGa2 82 0.5 1.68 0.95", "83 In4 83 1.0 0.85 0.69", "84 In4 84 0.5 1.52 1.46", "85 In2Ga 85 0.7 1.85 1.62", "86 In2Ga 86 0.8 1.67 1.30", "87 Ga3 87 1.2 2.96 2.96", "88 In2Ga 88 0.9 2.89 2.89", "89 In2Ga 89 1.2 0.87 0.67", "90 In2Ga 90 1.3 1.02 0.89", "91 In4 91 1.0 2.04 2.04", "92 In2Ga 92 1.3 1.20 1.20", "93 In3Ga 93 1.4 0.32 0.32", "94 InGa2 94 0.9 1.97 1.97", "95 In2Ga2 95 0.8 1.69 1.62", "96 In2Ga 96 1.5 1.21 1.13", "97 InGa2 97 0.8 1.55 1.38", "98 In4 126 2.4 0.47 none", "99 In2Ga 99 0.6 1.72 1.72", "100 In2Ga2 100 0.7 1.22 1.21", "101 In4 101 0.9 2.03 2.03", "102 InGa2 102 1.3 0.87 0.82", "103 InGa2 103 0.8 2.00 1.98", "104 InGa3 104 1.2 2.64 2.64", "105 In2Ga 105 1.3 2.05 2.05", "106 In3Ga 106 0.5 1.98 1.92", "107 In2Ga2 107 1.3 2.38 2.38", "108 In3Ga 108 0.6 1.63 1.63", "109 InGa2 109 0.8 1.61 1.61", "110 In3Ga 110 1.1 1.02 0.93", "111 In3Ga 111 0.4 1.40 0.99", "112 In4 112 0.5 1.28 0.47", "113 In4 113 1.0 2.03 1.93", "114 In2Ga 114 1.5 2.60 2.14", "115 In2Ga 115 1.4 2.26 2.26", "116 InGa2 99 1.7 2.27 none", "117 In3Ga 117 1.3 0.95 0.92", "118 In4 118 0.4 2.33 2.33", "119 In2Ga 99 2.6 1.72 none", "120 In4 72 1.7 1.79 none", "121 In2Ga 121 1.0 1.48 1.40", "122 In4 122 1.0 1.77 1.77", "123 In2Ga 123 1.3 0.74 0.71", "124 In2Ga 124 1.0 1.63 1.37", "125 In3Ga 125 1.5 2.62 2.62", "126 In3Ga 126 0.4 0.47 0.47", "127 In3Ga 143 2.3 1.83 none", "128 In2Ga 128 1.0 0.50 0.48", "129 In4 129 0.8 0.50 0.42", "130 In2Ga 130 1.1 0.70 0.70", "131 In3Ga 131 1.1 1.73 1.73", "132 In2Ga 132 1.7 2.17 2.17", "133 InGa2 133 1.0 0.64 0.00", "134 In3Ga 134 0.7 0.40 0.40", "135 In2Ga 128 2.8 0.50 none", "136 In3Ga 93 1.5 1.44 0.63", "137 In4 137 1.2 2.34 2.34", "139 In3Ga 139 0.5 1.96 1.33", "140 In3Ga 140 1.0 3.40 3.40", "141 In2Ga 141 0.5 2.99 2.99", "142 In2Ga 126 2.4 0.47 1.22", "143 In3Ga 143 0.6 1.83 1.73", "144 In2Ga2 90 1.4 1.02 1.03", "145 In3Ga 145 1.4 1.30 1.30", "146 In4 146 1.1 1.68 1.68", "147 In3Ga 147 0.8 1.51 1.49", "148 In3Ga 148 1.5 1.37 1.37", "149 In2Ga 149 1.1 2.76 2.33", "150 In3Ga 150 1.0 1.64 1.64", "151 In3 151 0.6 1.18 1.18", "152 Ga3 152 1.0 2.74 2.74", "153 InGa2 92 1.5 1.50 none", "154 In2Ga 154 0.7 0.71 0.70", "155 InGa2 144 1.6 1.03 none", "156 In3Ga 156 0.7 1.21 1.21", "157 In3 157 1.2 1.88 1.75", "158 In2Ga 158 0.9 1.80 1.30", "159 In3Ga 159 1.2 1.80 1.80", "160 In3 160 0.8 2.14 1.94", "161 In2Ga2 161 1.0 2.93 2.93", "162 In2Ga 154 2.0 1.83 2.48", "163 In4 163 0.7 1.48 0.57", "164 In3 164 0.6 1.58 1.33", "165 In2Ga 165 1.1 0.96 0.74", "166 In4 145 1.6 1.30 1.73", "167 In3Ga 147 2.5 1.51 2.61", "168 In3Ga 168 0.7 0.91 0.90", "169 In3Ga 82 1.8 1.35 3.37", "170 In4 90 1.7 1.56 1.78", "171 In3Ga 171 1.1 0.27 0.27", "172 In2Ga 172 1.3 2.29 2.29", "173 In3 173 0.4 1.62 1.62", "174 In2Ga 174 1.1 1.71 1.71", "175 In3 175 1.2 2.08 2.08", "176 InGa2 176 0.5 1.50 1.50", "177 In3 177 0.5 1.28 1.28", "178 In2Ga 178 0.9 1.28 1.28", "179 Ga3 96 1.6 1.54 3.51"], "after_a_plain_relaxation": {"mean_eV": 1.61, "standard_deviation_eV": 0.67, "mean_by_metals_eV": {"In3Ga": "1.51 at 31 sites", "InGa2": "1.51 at 11 sites", "In4": "1.56 at 16 sites", "In2Ga": "1.57 at 30 sites", "In3": "1.68 at 7 sites", "In2Ga2": "2.06 at 6 sites", "Ga3": "2.42 at 3 sites"}}}, "O_whose_plain_relaxation_failed_or_spanned_the_cell": {"In2Ga": 1}, "cell's_gap_eV": {"r²SCAN": 1.37, "HSE06": 2.39, "DD-PBE0": 3.17, "HISS": 3.37, "HSE06, relaxed": 2.44}, "lowest_at_charge_+2": [{"site": "O 133 (InGa2)", "its_metals_in_the_perfect_film_(and_how_many_O_each_has)": "Ga at 1.89 Å (5 O), Ga at 1.89 Å (5 O), In at 2.12 Å (5 O)", "film's_change": {"furthest_move": "O by 1.68 Å", "move_over_0.5_Å": "5 O and 1 Ga", "bonds_broken": "5 In–O and 1 Ga–O", "bonds_made": "6 In–O and 2 Ga–O"}, "atoms_within_3.5_Å_xyz": "O -0.15 1.52 -1.58; In 0.86 -0.99 1.78; Ga -1.73 -1.42 -0.71; O -1.00 -1.93 1.06; O 2.37 -0.44 0.59; O -0.28 -2.06 -1.70; O -2.68 -0.20 0.30; Ga 1.66 1.43 -1.78; O -0.34 2.70 1.29; O 2.41 -0.21 -2.17; O -0.56 -0.50 3.26; In -1.09 3.20 -0.56; O 2.59 2.24 -0.43", "formation_energy_eV": {"r²SCAN": 1.17, "HSE06": 1.11, "DD-PBE0": 1.78, "HISS": 1.93, "HSE06, relaxed": 1.17}}, {"site": "O 133 (InGa2)", "its_metals_in_the_perfect_film_(and_how_many_O_each_has)": "Ga at 1.89 Å (5 O), Ga at 1.89 Å (5 O), In at 2.12 Å (5 O)", "film's_change": {"furthest_move": "O by 1.66 Å", "move_over_0.5_Å": "7 O and 3 Ga", "bonds_broken": "6 In–O and 3 Ga–O", "bonds_made": "6 In–O and 5 Ga–O"}, "atoms_within_3.5_Å_xyz": "In 0.85 -1.02 1.77; O -0.16 1.65 -1.61; Ga -1.70 -1.39 -0.77; O -0.98 -1.90 1.00; O 2.38 -0.52 0.57; O -0.20 -2.01 -1.72; O -2.71 -0.22 0.27; Ga 1.64 1.44 -1.79; O -0.34 2.72 1.27; O 2.43 -0.20 -2.19; O -0.60 -0.55 3.25; O 2.58 2.23 -0.44", "formation_energy_eV": {"r²SCAN": 1.44, "HSE06": 1.4, "DD-PBE0": 2.08, "HISS": 2.29, "HSE06, relaxed": 1.44}}], "lowest_at_charge_0,_from_228_starts": [{"site": "O 171 (In3Ga)", "trapped_electrons": {"of_the_highest_filled_level": "In with 3 O has 21% (and gains 0.58 e), In with 4 O has 17% (and gains 0.52 e)", "closest_of_those_metals": "In–In at 2.84 Å, against 3.93 in the perfect film"}, "film's_change": {"furthest_move": "Ga by 1.22 Å", "move_over_0.5_Å": "2 Ga, 2 In and 3 O", "bonds_broken": "3 In–O and 1 Ga–O", "bonds_made": "3 In–O and 4 Ga–O"}, "atoms_within_3.5_Å_xyz": "In -0.88 0.38 1.25; In 0.24 -1.74 -0.28; O -1.84 1.57 -0.44; O -1.18 -1.28 -1.82; O 0.83 1.59 1.80; O 1.89 -0.94 -1.42; In -1.06 0.71 -2.31; O 2.43 -0.62 1.13; Ga 3.06 0.23 -0.50; O -0.18 2.61 -2.05; Ga 2.17 0.55 2.52; O -2.89 0.51 1.72; O -1.30 -1.41 2.90", "formation_energy_eV": {"r²SCAN": 2.15, "HSE06": 1.84, "DD-PBE0": 1.87, "HISS": 2.23, "HSE06, relaxed": 1.85}}, {"site": "O 151 (In3)", "trapped_electrons": {"of_the_highest_filled_level": "In with 3 O has 25% (and gains 0.78 e), In with 5 O has 12% (and gains 0.33 e)", "closest_of_those_metals": "In–In at 2.87 Å, against 3.22 in the perfect film"}, "film's_change": {"furthest_move": "In by 1.01 Å", "move_over_0.5_Å": "2 In and 1 O", "bonds_broken": "2 In–O", "bonds_made": "4 In–O"}, "atoms_within_3.5_Å_xyz": "In -0.64 1.20 0.28; In -0.59 -0.73 -1.84; O 1.69 1.81 0.34; O -2.16 -1.24 1.27; In 1.87 0.46 2.04; O 1.54 -0.22 -2.40; O 0.22 -0.83 2.79; O -1.51 1.48 2.29; O 0.63 -2.55 -1.76; O 2.82 -1.27 0.99; O -0.85 3.07 -0.65; Ga -0.91 -2.29 2.29; O -2.24 1.13 -2.26; O -2.36 -1.87 -1.67; In 2.39 1.59 -1.91; In 1.78 -2.98 -0.06", "formation_energy_eV": {"r²SCAN": 2.58, "HSE06": 2.25, "DD-PBE0": 2.28, "HISS": 2.55, "HSE06, relaxed": 2.25}}], "level_(+2/0)_from_the_conduction_edge_eV": {"r²SCAN": 0.49, "HSE06": 0.37, "DD-PBE0": 0.04, "HISS": 0.15, "HSE06, relaxed": 0.34}, "methods_agree_on_its_sign": true, "notes": ["The defect was undone at 46 minima of charge +2, and the film gained under 0.05 eV at each."], "run_times": ["rough r²SCAN relaxations of a search, in our DFT code, 130 runs (179 atoms): 207 to 2,287 s each on 4 vCPUs (AMD EPYC, Intel Xeon).", "relaxations with a learned potential, and not DFT, 2 runs (179 atoms): 82 to 85 s each on one shared H100.", "anneals by molecular dynamics, and relaxations with a learned potential, and not DFT, 2 runs (179 atoms): 332 to 405 s each on one shared H100.", "r²SCAN single points at the search's sites, with the search for lower states, in our DFT code, 6 runs (179 atoms): 92 to 124 s each on one H100.", "r²SCAN relaxation and single point, in our DFT code, 6 runs (179 to 180 atoms): 201 to 701 s each on 8 vCPUs (AMD EPYC, Intel Xeon).", "single points in HSE06, DD-PBE0, HISS, with the search for lower states, in our DFT code, 14 runs (179 atoms): 42 to 72 s each on one H100.", "HSE06 relaxation and single point, in our DFT code, 5 runs (179 atoms): 22 to 42 s each on one H100.", "single points in HSE06, DD-PBE0, HISS, with the search for lower states, in our DFT code (180 atoms): 2,782 s on 16 vCPUs (Intel Xeon).", "HSE06 relaxation and single point, in our DFT code (180 atoms): 962 s on 16 vCPUs (Intel Xeon).", "rough r²SCAN relaxations of a search, in our DFT code (180 atoms): 47 s on 8 vCPUs (AMD EPYC).", "single points in r²SCAN, HSE06, DD-PBE0, HISS, with the search for lower states, in our DFT code (180 atoms): 8,134 s on 32 vCPUs (Intel Xeon).", "single points in HSE06, with the search for lower states, in our DFT code (180 atoms): 44 s on one H100.", "the whole cell's rough r²SCAN force constants, by finite differences, in our DFT code, 12 runs (179 atoms): 142 to 210 s each on one H100.", "r²SCAN saddle search and single point, in our DFT code, 9 runs (179 atoms): 286 to 805 s each on 8 vCPUs (AMD EPYC, Intel Xeon).", "HSE06 saddle search and single point, in our DFT code, 8 runs (179 atoms): 30 to 43 s each on one H100.", "the molecule O₂ in each method, in our DFT code (2 atoms): 82 s on one H200."]}